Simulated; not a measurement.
{"formula": "K2ThBr2Cl4", "space_group": "I4/mmm", "property": "electric field gradients and quadrupole couplings", "method": {"name": "r²SCAN+rVV10", "program": "dft", "known_error": "In our tests on 74 crystals, 83 quadrupole couplings of various elements lay typically 10% from the measured ones, and within 25% four times in five, though small ones can be far off."}, "notes": ["The gradients are for atoms at rest. Vzz is the tensor's principal value of largest size. A coupling is the size of eQVzz/h, for the isotope's tabulated quadrupole moment Q (Stone, IAEA, INDC(NDS)-0833, 2021).", "Spin–orbit coupling is left out, which can move the gradients at and beside Th. In our tests it moved some heavy elements' by next to nothing, and Bi's in Bi₂Se₃ by over half.", "We haven't compared a gradient at Th with measurement, so the known error doesn't cover it.", "The remaining notes are on the crystal's structure and ground state.", "The gap of a halide in r²SCAN+rVV10 is typically 25 to 35% too narrow, by our tests.", "With spin–orbit coupling a gap in r²SCAN+rVV10 is usually too narrow, so it needn't be nearer the real one than the gap without."], "values": {"sites": {"K": {"Vzz_1e21_V_per_m2": 0.28, "asymmetry": 0.0, "isotope": "39K", "quadrupole_coupling_size_MHz": 0.406, "highest_NQR_line_MHz": 0.203}, "Th": {"Vzz_1e21_V_per_m2": 16.1, "asymmetry": 0.0, "isotope": "229Th", "quadrupole_coupling_size_MHz": 1213, "highest_NQR_line_MHz": 364}, "Br": {"Vzz_1e21_V_per_m2": 0.0}, "Cl": {"Vzz_1e21_V_per_m2": 0.69, "asymmetry": 0.53, "Vzz_axis": "along c", "isotope": "35Cl", "quadrupole_coupling_size_MHz": 1.36, "highest_NQR_line_MHz": 0.711}}}, "structure": {"cell": {"a": 7.312, "c": 10.942}, "sites": [["K", "4d", 0, 0.5, 0.25], ["Th", "2a", 0, 0, 0], ["Br", "4e", 0, 0, 0.26], ["Cl", "8h", 0.2568, 0.2568, 0]], "relaxed_in": "r²SCAN+rVV10", "starting_structure": "a calculated one from the Alexandria database"}, "ground_state": {"method": "r²SCAN+rVV10", "program": "dft", "energy_above_hull_meV_per_atom": 82, "magnetic_order": "none"}, "notes_on_the_results": {"notes": ["By Löwdin's projections, Cl's p orbital along the axis of Vzz holds 1.85 electrons, and the two across it 1.81 each on average. These counts move charge from anions to cations, so they compare only between sites with like neighbours, and to about 0.03 electron. In our tests an imbalance of under 0.2 electron followed the gradient poorly.", "At Br, Vzz is under 0.005 in size, and is counted as zero."]}, "run_times": {"this_property": ["r²SCAN+rVV10 single point with electric field gradients (9 atoms, 5×5×5 k-mesh): 20 s on 4 vCPUs (Intel Xeon).", "r²SCAN+rVV10 single point (9 atoms, 5×5×5 k-mesh): 20 s on 4 vCPUs (Intel Xeon).", "Together these used 2.7 vCPU-minutes."]}}